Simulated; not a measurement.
{"formula": "Sn6Se5S", "space_group": "C2/m", "property": "lattice thermal conductivity", "of": {"temperature_K": 300}, "method": {"name": "harmonic phonons by finite displacements in r²SCAN+rVV10", "program": "Our DFT code for the forces and phonopy 4.13 for the interpolation, with our own scripts for the force constants and sums", "known_error": "In our tests of r²SCAN, 11 of 136 crystals with a measured structure had an imaginary mode, and in 7 crystals whose lowest mode was at 20i to 73i cm⁻¹, VASP's lay within 9 cm⁻¹ of it."}, "notes": ["The electrons are smeared by 0.15 eV, which weakens any anomaly that comes from the Fermi surface.", "In a metal an imaginary mode can depend on the functional: in our test on a compound without moments, one of about 70i cm⁻¹ in r²SCAN was a real 75 in PBEsol.", "The k-points can move a metal's low modes far: in our tests a denser mesh raised one by half in one metal, and made a large imaginary one real in another.", "The values leave out spin–orbit coupling.", "The remaining notes are on the crystal's structure and ground state.", "The ground state's two gaps alone don't show whether spin–orbit coupling has inverted the bands."], "caution": "Some of these results are doubtful; see the notes after them.", "values": {"conductivity_W_per_m_K": null}, "structure": {"cell": {"a": 7.289, "b": 12.637, "c": 7.292, "beta": 109.5}, "sites": [["Sn", "4i", 0.2554, 0, 0.7449], ["Sn", "8j", 0.246, 0.3364, 0.7475], ["Se", "2a", 0, 0, 0], ["Se", "4g", 0, 0.33, 0], ["Se", "4h", 0, 0.1654, 0.5], ["S", "2d", 0, 0.5, 0.5]], "relaxed_in": "r²SCAN+rVV10", "starting_structure": "a calculated one from the Alexandria database"}, "ground_state": {"method": "r²SCAN+rVV10", "program": "our DFT code", "energy_above_hull_meV_per_atom": 54, "magnetic_order": "none"}, "notes_on_the_results": {"notes": ["No conductivity was calculated, since the Boltzmann equation needs every phonon to be real.", "The imaginary modes weren't calculated again with more k-points, although too few can make one where the bands are steep.", "There are imaginary modes at 3 of the 6 wavevectors that were calculated. The lowest calculated mode is 54i cm⁻¹ at Γ. It has 41% of its kinetic energy on Sn, 40% on Se and 19% on S. S moves furthest. So the crystal, as calculated, would distort at 0 K, unless zero-point motion prevents it. Heat can make such a structure stable, which harmonic phonons can't show.", "The remaining notes are on the crystal's structure and ground state.", "The ground state's bands, in r²SCAN+rVV10, touch or overlap only slightly, and that functional can close a real gap."]}, "run_times": {"this_property": ["Our DFT code, r²SCAN+rVV10 single point, 99 runs: from 12 s (12 atoms, 192 k-points) to 2.4 min (24 atoms, 96 k-points) on 16 vCPUs, summing to 81 min.", "phonopy, phonon spectrum and thermal properties from given force constants (12 atoms): 2 s on 4 vCPUs (AMD EPYC).", "phonopy, phonon density of states from given force constants (12 atoms): 2 s on 4 vCPUs (AMD EPYC).", "Together these used 22 vCPU-hours."]}}